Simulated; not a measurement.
{"formula": "Sr3C3Te", "space_group": "P-6m2", "property": "piezoelectric response", "method": {"name": "r²SCAN, from the Berry phases and stresses of strained cells, the Born charges and the vibrations at Γ, at 0 K", "program": "dft", "known_error": "In our tests of r²SCAN on three crystals like wurtzite, d₃₃ was 2 to 20% from the measured one, and a soft crystal's coefficients, or those whose electrons' and atoms' parts largely cancel, can be much further off."}, "notes": ["The coefficients are the independent ones of one domain, in Voigt's notation, with x along a and y in the plane of a and b. e is for a held strain, and d for a free crystal. Both change sign in the inverted crystal.", "The values leave out spin–orbit coupling.", "The remaining notes are on the crystal's structure and ground state.", "The gap in r²SCAN is typically 20 to 30% too narrow, by our tests.", "With spin–orbit coupling a gap in r²SCAN is usually too narrow, so it needn't be nearer the real one than the gap without."], "structure": {"cell": {"a": 4.425, "c": 10.023}, "sites": [["Sr", "1a", 0, 0, 0], ["Sr", "2h", "1/3", "2/3", 0.2923], ["C", "1e", "2/3", "1/3", 0], ["C", "2i", "2/3", "1/3", 0.1332], ["Te", "1b", 0, 0, 0.5]], "relaxed_in": "r²SCAN", "starting_structure": "a calculated one from the Open Quantum Materials Database"}, "values": {"largest_longitudinal_e_C_per_m2": 0.82, "largest_longitudinal_d_pC_per_N": 27.6, "largest_shear_d_pC_per_N": 55.3, "size_of_hydrostatic_d_pC_per_N": 0.0, "largest_longitudinal_g_mV_m_per_N": 172, "largest_thickness_coupling_k2_percent": 6.6, "largest_shear_thickness_coupling_k2_percent": 28.2, "largest_clamped_film_e31f_C_per_m2": 1.34, "largest_harvesting_figure_GPa": 14.6, "e_C_per_m2": {"e22": -0.82}, "d_pC_per_N": {"d22": -27.6}, "elastic_constants_GPa": {"C11": 82.0, "C12": 52.3, "C13": 18.4, "C33": 95.2, "C44": 26.0}}, "ground_state": {"method": "r²SCAN", "program": "dft", "energy_above_hull_meV_per_atom": 87, "magnetic_order": "none"}, "notes_on_the_results": {"notes": ["The longitudinal e is largest in size along the lattice's [1 −1 0], at −0.82 C/m². Of that, +0.20 comes from the electrons with the atoms held, and −1.02 from the atoms' shifts, to which the vibration at 107 cm⁻¹ (52% Sr and 47% Te, by kinetic energy) gives −0.55.", "A plate's most nearly longitudinal thickness vibration has a coupling k² of up to 6.6%, with the plate's normal along the lattice's [1 −1 0]. Along it, the static permittivity with the cell held is 13.1, and the stiffness against stretching is 82 GPa. A shear thickness vibration's k² is up to 28.2%, with the normal along a. Its motion is along (x, y, z) = (0.00, 1.00, 0.00), with an e of 0.82 C/m² in size and a stiffness at zero field of 14.8 GPa. The static permittivity along that normal is 13.1.", "In a film that its substrate holds in the plane, the transverse coefficient e₃₁,f, which is the charge on its faces for a stretch in the plane, is up to 1.34 C/m² in size, with the film's normal along the lattice's [1 −1 0]. With that normal, e₃₁,f is +1.34 C/m² for a stretch along (x, y, z) = (0.50, 0.87, 0.00), against +0.18 for one across that. Of the +1.34, −0.33 comes from the electrons with the atoms held, and +1.67 from the atoms' shifts, to which the vibration at 107 cm⁻¹ (52% Sr and 47% Te, by kinetic energy) gives +0.89. The harvesting figure e₃₁,f²/ε is up to 14.6 GPa, with the normal along the lattice's [1 −1 0], where the film's relative permittivity is 14.0.", "In size, the largest longitudinal d is 27.6 pC/N, along the lattice's [1 −1 0]. The largest voltage coefficient g of a plate with electrodes on its faces, which is d over the free crystal's permittivity, both along its normal, is 172 mV m/N, along the lattice's [1 −1 0]. The largest shear coefficient of any cut is 55.3 pC/N in size, with the field along a, and the shear in a plane that contains the field. The crystal isn't polar, so an equal pressure on all sides gives no polarisation."]}, "run_times": {"this_property": ["r²SCAN DFPT Γ-point phonons, permittivity and Born charges with their ground state (7 atoms, 108 k-points, further k-points of its own for the field's response): 22 s on 16 vCPUs (Intel Xeon).", "r²SCAN single point with Berry-phase polarisation, 5 runs (7 atoms, 256 k-points): 20 to 41 s each on 4 vCPUs (Intel Xeon), summing to 2.3 min.", "Together these used 15 vCPU-minutes."]}}